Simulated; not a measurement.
{"formula": "Ta3Ge", "space_group": "Pm-3n", "property": "Bader charges", "method": {"name": "r²SCAN, with Bader's analysis of the density", "program": "our DFT code", "known_error": "In our tests on over 100 crystals, our DFT code's and VASP's mean charges of an element differed by 0.01 e in the median, and by about 0.3 e at most, in perchlorates, where our DFT code's match a calculation with all the electrons."}, "notes": ["A Bader charge is not an oxidation state: in a salt it's usually smaller, and in an alloy it also counts how the atoms share the space.", "Our own script averages the atoms' charges, and gives any maximum of the density on a bond between two like atoms of a non-metal or metalloid to those atoms.", "Electrons between the atoms, as in an electride, count as an atom's unless the density has a maximum there.", "The values leave out spin–orbit coupling."], "structure": {"cell": {"a": 5.147}, "sites": [["Ta", "6c", 0.25, 0, 0.5], ["Ge", "2a", 0, 0, 0]], "relaxed_in": "r²SCAN", "starting_structure": "a calculated one from the Alexandria database"}, "values": {"mean_charges_e": {"Ta": 0.37, "Ge": -1.11}, "mean_basin_volumes_Å3": {"Ta": 16.6, "Ge": 18.4}}, "ground_state": {"method": "r²SCAN", "program": "our DFT code", "energy_above_hull_meV_per_atom": 134, "magnetic_order": "none"}, "notes_on_the_results": {"notes": ["The remaining notes are on the crystal's structure and ground state.", "The crystal lies 134 meV per atom above another structure of this formula, one from the Materials Project in space group P4_2/n."]}, "run_times": {"this_property": ["Our DFT code, r²SCAN single point with Bader charges (8 atoms, 686 k-points): 25 s on 4 vCPUs (Intel Xeon)."]}}